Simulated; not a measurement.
{"material": "amorphous W₆₄Nb₃₆", "nominal_atomic_percent": {"Nb": 36.0, "W": 64.0}, "how_its_cells_were_made": "The learned potential PET-MAD-S 1.6 cooled 6 melts of about 100 atoms (starting temperature 2900 to 3300 K) at 24 to 230 K/ps, with its pressure corrected to DFT's, to 45% of their starting temperature, and then to 300 K in a few ps. VASP, in r²SCAN at one k-point, without spin, then relaxed each glass's atoms and volume at 0 K. So fast a quench leaves more disorder than a real glass has, and the composition may really crystallise or unmix.", "cell": "Number 1 of 6. One cell's values scatter about the glass's.", "atoms_in_the_cell": {"Nb": 36, "W": 64}, "structure": {"method": "A learned potential's quench, relaxed in r²SCAN by VASP.", "cubic_cell_side_angstrom": 11.979, "positions_angstrom": {"Nb": [[11.19, 10.19, 6.16], [2.42, 11.9, 9.57], [2.81, 4.23, 3.6], [4.08, 2.4, 10.45], [5.22, 5.81, 7.29], [0.92, 4.28, 1.26], [1.11, 10.34, 11.52], [1.53, 2.9, 5.91], [8.91, 1.02, 0.03], [7.33, 0.64, 2.49], [6.44, 7.81, 11.4], [0.19, 5.24, 4.45], [6.07, 1.4, 5.13], [3.67, 1.21, 7.38], [0.28, 0.75, 7.18], [8.68, 10.04, 1.37], [11.37, 11.73, 1.12], [0.16, 4.97, 7.36], [9.94, 1.29, 2.73], [10.0, 5.88, 8.86], [3.26, 9.15, 1.45], [5.55, 6.8, 2.12], [3.4, 8.31, 6.49], [7.14, 10.69, 4.33], [5.3, 5.23, 9.89], [7.31, 10.03, 9.09], [10.12, 10.12, 3.63], [10.58, 5.73, 0.1], [7.67, 8.12, 3.86], [1.44, 1.68, 11.87], [2.52, 5.77, 5.96], [1.91, 10.61, 6.78], [2.44, 6.35, 8.97], [9.86, 8.71, 8.26], [8.34, 6.79, 1.36], [5.94, 9.82, 1.54]], "W": [[10.29, 4.49, 2.78], [3.22, 3.98, 8.19], [7.89, 5.47, 11.05], [0.65, 8.34, 4.84], [1.97, 11.9, 2.05], [5.88, 1.6, 0.64], [0.63, 2.27, 2.93], [6.87, 2.91, 10.63], [3.07, 1.29, 4.38], [8.35, 2.84, 4.07], [2.8, 7.36, 3.67], [0.06, 10.46, 8.85], [3.92, 7.21, 11.48], [9.68, 11.65, 7.93], [10.31, 7.41, 5.7], [2.35, 8.95, 9.35], [1.33, 6.87, 11.66], [2.77, 4.46, 11.15], [9.04, 8.05, 10.86], [7.88, 6.66, 6.32], [3.43, 2.51, 1.54], [1.36, 2.47, 9.07], [8.48, 9.64, 6.3], [4.52, 11.08, 5.53], [10.91, 8.64, 0.64], [3.2, 5.77, 1.52], [0.68, 6.75, 2.22], [8.25, 3.61, 1.28], [4.95, 8.96, 3.89], [9.6, 4.65, 6.02], [5.84, 2.76, 7.94], [4.43, 10.45, 8.06], [0.14, 4.3, 10.4], [4.65, 11.85, 2.84], [6.84, 4.16, 5.72], [2.51, 10.24, 4.1], [11.64, 7.94, 10.04], [7.88, 4.31, 8.37], [7.43, 7.11, 8.82], [4.3, 3.51, 5.68], [0.29, 0.17, 4.28], [5.49, 4.47, 0.5], [8.25, 1.18, 9.35], [0.58, 7.92, 7.44], [5.25, 6.21, 4.69], [7.79, 5.46, 3.65], [6.07, 8.72, 6.47], [10.89, 2.71, 0.58], [10.91, 2.61, 5.13], [6.96, 11.25, 11.5], [5.47, 0.38, 9.64], [5.63, 3.3, 3.0], [0.69, 9.42, 2.4], [6.71, 11.8, 7.15], [11.31, 0.96, 10.16], [10.61, 2.74, 8.11], [9.94, 10.6, 10.58], [4.93, 7.96, 8.99], [4.52, 9.95, 10.71], [10.28, 7.4, 3.09], [9.32, 0.3, 5.26], [3.83, 11.94, 0.16], [9.54, 3.47, 10.45], [8.39, 2.12, 6.8]]}}, "density": {"method": "The volume that VASP's r²SCAN gave after the learned potential's quench.", "known_error": "Against 31 measured amorphous metals it was 3% high on average, and its root-mean-square error in a change was 9%.", "g_per_cm3": 14.6}, "resistivity": {"method": "Calculated by the Kubo–Greenwood formula, in r²SCAN without spin, by our plane-wave PAW DFT code, at 500 eV on a shifted 3×3×3 mesh. The formula's delta function is broadened to a half-width of 0.1 eV at 1/e of its height. The conductivity is averaged over the axes. The structure is VASP's relaxed one, with no thermal motion, so the temperature enters only by the Fermi function. Spin–orbit coupling, localisation beyond the cell, and a real sample's impurities, voids and surfaces are left out.", "known_error": "It narrowly missed our bar on 93 measured amorphous metals with under 40% of Mn, Fe and Co. It was about 10% low on average, and the root-mean-square error of the logarithm was 26% (32% among films), against 53% for one constant. By a split made afterwards, the 71 that are based on transition metals give 21% against 28%, with 83% of clearly different pairs in the right order, where our bar is 85%. All ten that measure over 300 µΩ cm came out at 0.4 to 0.7 of that. Only one of the 93 held nitrogen, and none was a boride or phosphide of an early transition metal.", "cautions": ["Some of these results are doubtful; see the notes after them."], "at_300_k_microohm_cm": 114.0, "at_other_broadenings_microohm_cm": {"0.05 eV": 117.0, "0.2 eV": 117.0, "0.4 eV": 118.0}, "notes_on_the_results": {"cautions": ["In this cell, Bragg reflections are stronger than in most of our glasses, and such partial order can lower the resistivity.", "Among the checked alloys that were calculated at 100 to 200 µΩ cm, one constant did as well as this method (22%), so a small difference from another such alloy may not be real."]}}, "density_of_states": {"method": "Our sums over the same levels, in r²SCAN without spin, by our plane-wave PAW DFT code, each broadened by exp(−x²/s²) with s = 0.15 eV, and counting both spins.", "known_error": "It wasn't checked against measurements. A measured Sommerfeld coefficient is larger than the bare one, by the electrons' coupling to vibrations and spins.", "at_the_fermi_level_per_ev_and_atom": 0.78}, "run_times": ["r²SCAN ground state and Kubo–Greenwood sums in our DFT code (100 atoms): 309 s on 16 vCPUs (AMD EPYC)."]}